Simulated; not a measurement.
{"formula": "Ti4ON3", "space_group": "Pm-3m", "property": "pair of antisites", "of": {"defect": "N and O on each other's sites", "charge": 0}, "method": {"name": "r²SCAN supercell, relaxed in a fixed cell", "program": "dft", "known_error": "It wasn't checked against measurement; in seven tests a larger cell changed it by up to 0.34 eV, and may change it by more where the two atoms aren't neighbours or leave their sites."}, "notes": ["Two nearby atoms of unlike elements, from among N and O, were exchanged in a supercell of 72 atoms that repeats every 9.5 Å, and all atoms were relaxed in the fixed cell."], "caution": "Some of these results are doubtful; see the notes after them.", "values": {"energy_to_exchange_two_nearby_atoms_eV": -0.78}, "structure": {"cell": {"a": 4.238}, "sites": [["Ti", "1a", 0, 0, 0], ["Ti", "3c", 0, 0.5, 0.5], ["O", "1b", 0.5, 0.5, 0.5], ["N", "3d", 0.5, 0, 0]], "relaxed_in": "r²SCAN", "starting_structure": "an ordered model of a disordered alloy, made by putting other elements into a structure from the Materials Project or the Crystallography Open Database and relaxing it with the learned potential PET-OMat"}, "ground_state": {"method": "r²SCAN", "program": "dft", "energy_above_hull_meV_per_atom": 59, "magnetic_order": "none"}, "notes_on_the_results": {"notes": ["The pair is N–O (3.00 Å), whose exchange takes −0.78 eV. Since that is below zero, the crystal is lower with some atoms exchanged than in this order.", "The mean distance to the atoms that were nearest to each site goes from 2.12 to 2.23 Å with O on N's site (6 Ti) and from 2.12 to 2.03 Å with N on O's site (6 Ti).", "A learned potential (PET-OMat) gave DFT its first guess, and found no other low minimum by pushing the atoms around this pair, leaving aside any in which it goes back. The relaxation kept any symmetry that the pair has, which may be all that stops its atoms from going back."]}, "run_times": {"this_property": ["The learned potential PET-OMat, relaxations of a supercell with an antisite pair (72 atoms, 1 defect position): 37 s on 16 vCPUs (AMD EPYC).", "r²SCAN relaxation in a fixed cell, 2 runs (72 atoms, 3×3×3 k-mesh, 5 steps): 81 s to 2.0 min each on 16 vCPUs.", "r²SCAN single point, 4 runs: from 24 s (8 atoms, 1,944 k-points) to 4.5 min (72 atoms, 6×6×6 k-mesh) on 16 vCPUs (AMD EPYC), summing to 9.4 min.", "r²SCAN single point (8 atoms, 243 k-points): 13 s on 4 vCPUs (AMD EPYC).", "Together these used 3.6 vCPU-hours.", "Its runs, timed or not, include those on the perfect crystal."]}}